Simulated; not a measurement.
{"formula": "Cs2NaTlSb2", "space_group": "Ibam", "property": "electric field gradients and quadrupole couplings", "method": {"name": "r²SCAN+rVV10", "program": "dft", "known_error": "In our tests on 74 crystals, 83 quadrupole couplings of various elements lay typically 10% from the measured ones, and within 25% four times in five, though small ones can be far off."}, "notes": ["The gradients are for atoms at rest. Vzz is the tensor's principal value of largest size. A coupling is the size of eQVzz/h, for the isotope's tabulated quadrupole moment Q (Stone, IAEA, INDC(NDS)-0833, 2021).", "Spin–orbit coupling is left out, which can move the gradients at and beside Tl and Sb. In our tests it moved some heavy elements' by next to nothing, and Bi's in Bi₂Se₃ by over half.", "We haven't compared a gradient at Tl with measurement, so the known error doesn't cover it.", "The remaining notes are on the crystal's structure and ground state.", "The ground state's two gaps alone don't show whether spin–orbit coupling has inverted the bands.", "With spin–orbit coupling a gap in r²SCAN+rVV10 is usually too narrow, unless the bands are inverted, so it needn't be nearer the real one than the gap without."], "caution": "The crystal's structure or ground state is in some doubt; see the notes after the results.", "structure": {"cell": {"a": 7.41, "b": 17.164, "c": 7.42}, "sites": [["Cs", "8j", 0.24, 0.1702, 0], ["Na", "4a", 0, 0, 0.25], ["Tl", "4b", 0.5, 0, 0.25], ["Sb", "8j", 0.2247, 0.4041, 0]], "relaxed_in": "r²SCAN+rVV10", "starting_structure": "a calculated one from the Open Quantum Materials Database"}, "values": {"sites": {"Cs": {"Vzz_1e21_V_per_m2": -3.64, "asymmetry": 0.2, "isotope": "133Cs", "quadrupole_coupling_size_MHz": 0.302, "highest_NQR_line_MHz": 0.064}, "Na": {"Vzz_1e21_V_per_m2": 0.62, "asymmetry": 0.53, "isotope": "23Na", "quadrupole_coupling_size_MHz": 1.55, "highest_NQR_line_MHz": 0.81}, "Tl": {"Vzz_1e21_V_per_m2": 3.94, "asymmetry": 0.12}, "Sb": {"Vzz_1e21_V_per_m2": -28.5, "asymmetry": 0.06, "Vzz_axis": "at 89° to its shortest bond (to Tl)", "isotope": "121Sb", "quadrupole_coupling_size_MHz": 374, "highest_NQR_line_MHz": 112}}}, "ground_state": {"method": "r²SCAN+rVV10", "program": "dft", "energy_above_hull_meV_per_atom": 0, "magnetic_order": "none"}, "notes_on_the_results": {"notes": ["Among the atoms of Sb, Vzz lies along 2 different directions.", "By Löwdin's projections, Sb's p orbital along the axis of Vzz holds 1.51 electrons, and the two across it 1.15 each on average. These counts move charge from anions to cations, so they compare only between sites with like neighbours, and to about 0.03 electron. In our tests such counts followed large changes of a gradient, but not always those of about 10%.", "The remaining notes are on the crystal's structure and ground state.", "In r²SCAN+rVV10, a gap as narrow as this crystal's is often half the real one, or less."]}, "run_times": {"this_property": ["r²SCAN+rVV10 single point with electric field gradients (12 atoms, 75 k-points): 43 s on 4 vCPUs (Intel Xeon).", "r²SCAN+rVV10 single point (12 atoms, 75 k-points): 55 s on 4 vCPUs (Intel Xeon).", "Together these used 6.5 vCPU-minutes."]}}